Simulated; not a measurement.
{"fragment": "SiH4", "formula": "SiH4", "covered_by": "PF3*, 7 in the cell, or 4.4 a nm²", "face": "MnP-type RhSi(011)", "about": "Part of a network of reactions for the thermal atomic layer deposition of RhSi on itself. The slab was cut from the crystal at rev-vdW-DF2's lattice (a = 5.570, b = 3.107, c = 6.393 Å), and is 7.0 Å thick, with its lowest 50% of atoms held and Si outermost. In rev-vdW-DF2 it had the lowest surface energy of 38 endings of 9 low-index faces that aren't polar, each in its smallest cell, at chemical potentials midway between those of the film's equilibria with its two neighbouring solids. In rev-vdW-DF2's tests of this slab with Cl, CO and an adatom, a finer k-mesh than the energies' moved an energy of adsorption by up to 0.02 eV (1.2%), and more held layers by 0.05 eV (3.8%), where the percentages are of those energies' mean size. The film is taken to be this form of the crystal, though it may grow in another, or be amorphous.", "method": "Plane-wave PAW DFT in our DFT code. rev-vdW-DF2 made the structures and vibrations, from starts that learned potentials proposed, and r²SCAN+rVV10, optB88-vdW and RPBE are single points on those structures. optB88-vdW is close kin to rev-vdW-DF2, so their agreement shows little. RPBE has no dispersion, so it binds large fragments too weakly, to the slab and to each other. A star marks what is adsorbed. Energies are electronic, with no zero-point energy unless they say so. PET-MAD ran with D3 dispersion. The slab is Rh48Si48, with its lowest 48 atoms held, in a cell of 1.58 nm² by 25 Å, with a dipole correction. Its k-mesh is 2×2 shifted for structures and 2×2 shifted for energies, which are extrapolated from a Gaussian smearing of 0.2 eV. Each energy had a search for lower electronic states. rev-vdW-DF2's also tested for a magnet, and the other methods have spin only where it found one. In a bond or a structure the slab's atoms are marked (s) and the layer's (l), and z is from the slab's highest atom under the layer alone. Atoms count as bonded within 1.22 times the sum of their covalent radii plus 0.1 Å, and hollows of different stacking aren't told apart. Wavenumbers are with the slab held still, so by the reduced mass the stretch of a bond to one of its atoms is too low, by up to about half where that atom is much the lighter. The layer is held still too, so the stretch of a heavy atom's bond to one of its light atoms can be several times too low. The layer's copies are spectators, and whatever the equation names is added to them. Every structure has that same count, which stay whole on the slab but are arranged anew, and its energy is taken against the layer alone, as its own search arranged it, which needn't be the lowest way. What is added can squeeze the spectators into the rest of a small cell, which can cost more than on a wide face at this coverage. Only a metal atom that is added, bare or in a complex, may bond to spectators, and not if one of its ligands is their like. Any other bond to one counts as another species, and so as another step. Whether such a layer would form, or last at a process's temperature, isn't tested here.", "the_layer_alone_in_rev-vdW-DF2": {"copies_by_their_bonds": {"P to 1 Rh": 7}}, "known_errors": ["Against 9 binding energies of H, O and small molecules on Ru, Rh and Ir, derived from measurements, the mean absolute error was 0.33 eV (29% of the mean size) in rev-vdW-DF2, 0.49 (43%) in r²SCAN+rVV10, 0.33 (29%) in optB88-vdW and 0.29 (25%) in RPBE. In rev-vdW-DF2, all of them were too strong. RPBE's error is mostly that of NH₃ and two alkanes, which it binds too weakly or not at all. In rev-vdW-DF2, 7 differences between them of over 0.2 eV (0.61 on average) were 25% off, and 100% had the right sign. So rev-vdW-DF2 missed our pass mark (0.2 eV and 25%, with differences under 50% off and 85% right in sign). Trends between faces are barely tested. No measured case had a halogen, a precursor or a large ligand, or was on Mo or a compound.", "That check is of clean faces. Among spectators only two values were checked, water's binding among O on Ru and CO's barrier to burning among O on Rh (with 0.44 of a layer, against the measured 0.5), and the mean absolute error was 0.18 eV (20% of the mean size) in rev-vdW-DF2, 0.33 (37%) in r²SCAN+rVV10, 0.18 (21%) in optB88-vdW and 0.27 (30%) in RPBE. These are too few for a pass.", "A lower arrangement may exist. A fragment that is no step's reactant has seldom had such a start.", "Of 161 random states and tops on covered faces, a search twice as long from another seed found one lower by over 0.1 eV for 29 (18%), by 1.12 eV at most, and only a higher one for 25. It found one for 1 of the 2 that had none.", "In 14 random cases with no spin in the narrower cells, VASP's r²SCAN+rVV10 gave the saddles' heights over their two ends within 0.008 eV of this program's on average (1.0% of their mean size), and 0.04 eV at worst."], "search": "The learned potential PET-MAD relaxed 56 starts, and then 32 changes to the lowest. The starts brought the free molecule down onto the layer or into a hole in it, or took its poses from the clean face, so a lower form may lie behind a barrier. Some were set aside, as a spectator broke up (7 starts); it broke up (6 starts). Another learned potential relaxed the lowest again. DFT relaxed 5 of the proposed structures.", "reaction": "SiH4(g) → SiH4*", "its_energy_eV": {"covered": {"rev-vdW-DF2": -0.25, "r²SCAN+rVV10": -0.26, "optB88-vdW": -0.35, "RPBE": 0.13, "range": "0.48 eV, 194% of their mean size (0.10 eV without RPBE)", "signs": "differ, but only by RPBE's"}, "clean": {"rev-vdW-DF2": -0.42, "r²SCAN+rVV10": -0.51, "optB88-vdW": -0.37, "RPBE": 0.14}}, "rise_from_the_clean_face_eV": {"rev-vdW-DF2": 0.17, "r²SCAN+rVV10": 0.25, "optB88-vdW": 0.02, "RPBE": -0.01, "range": "0.26 eV, 231% of their mean size (0.23 eV without RPBE)", "signs": "too near zero to tell"}, "in_rev-vdW-DF2": {"bonded": "it lies clear of the slab", "bonded_on_the_clean_face": "Si to 1 Rh; H to 1 Rh", "bonds_to_the_slab_Å": "none, and the nearest contact is 3.20 Å", "own_bonds_Å": {"Si1–H2": 1.49, "Si1–H3": 1.5, "Si1–H4": 1.49, "Si1–H5": 1.49}, "bader_charge_e": 0.03, "bader_charges_e": {"Si1": 2.62, "H2": -0.65, "H3": -0.65, "H4": -0.65, "H5": -0.65}, "work_function_eV": {"the_layer_alone": 5.37, "with_it": 5.35}, "wavenumbers_cm-1": "45 61 64 113 156 189 885 887 889 947 949 2135 2177 2185 2186", "to_the_nearest_spectators_Å": ["Si1–F(l) 3.27", "Si1–F(l) 3.52", "Si1–F(l) 3.62"], "structure_Å": "Si1 0.00 0.00 4.24; H2 -0.56 1.21 4.91; H3 -0.18 0.12 2.76; H4 -0.72 -1.21 4.73; H5 1.45 -0.12 4.55; F(l) 0.86 -2.61 2.46; F(l) -3.00 -1.28 2.92; F(l) -0.90 3.13 2.67"}, "notes": ["SiH4* is bound differently on the clean face (Si to 1 Rh; H to 1 Rh), so the two faces' values are of unlike states."], "doubts": ["Some of these results are doubtful; see the notes after them."], "notes_on_the_results": {"doubts": ["In rev-vdW-DF2 2 of 5 starts of SiH4* didn't stay as they were. The lowest of those became SiH3* + H*, 0.25 eV below the given state, which may be short-lived.", "On PET-MAD 6 of 56 starts of SiH4* broke up, so it may split where it reaches the slab, as most of those starts put it in a ready hole in the layer. Its state is only the lowest that stayed whole."]}, "run_times": ["a search for a fragment's layers with the learned potential PET-MAD (144 atoms): 4,945 s on 16 vCPUs (AMD EPYC).", "anneals by molecular dynamics, and relaxations with a learned potential, and not DFT (124 atoms): 67 s on one shared H100.", "relaxations with a learned potential, and not DFT, 2 runs (124 to 129 atoms): 1 to 2 s each on one shared H100.", "rev-vdW-DF2 relaxation of a slab in our DFT code, 10 runs (124 to 129 atoms): 134 to 441 s each on 16 vCPUs (AMD EPYC, Intel Xeon).", "rev-vdW-DF2 single point on a slab in our DFT code, with a search for lower electronic states, 4 runs (124 to 129 atoms): 97 to 423 s each on 16 vCPUs (AMD EPYC, Intel Xeon).", "a search for a fragment's poses with the learned potential PET-MAD (101 atoms): 139 s on 16 vCPUs (AMD EPYC).", "a search for a fragment's poses among spectators with the learned potential PET-MAD (129 atoms): 985 s on 16 vCPUs (Intel Xeon).", "r²SCAN+rVV10 single point on a slab in our DFT code, with a search for lower electronic states, 2 runs (124 to 129 atoms): 180 to 245 s each on 16 vCPUs (AMD EPYC).", "optB88-vdW single point on a slab in our DFT code, with a search for lower electronic states, 2 runs (124 to 129 atoms): 60 s each on 16 vCPUs (AMD EPYC).", "RPBE single point on a slab in our DFT code, with a search for lower electronic states, 2 runs (124 to 129 atoms): 39 to 57 s each on 16 vCPUs (AMD EPYC, Intel Xeon).", "rev-vdW-DF2 force constants of an adsorbate by finite differences in our DFT code (129 atoms): 641 s on 16 vCPUs (AMD EPYC)."]}